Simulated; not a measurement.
{"formula": "MgAu3In", "space_group": "Cm", "property": "plasma frequency and Fermi velocity", "method": {"name": "r²SCAN", "program": "The DFT code and BoltzTraP2 26.3.1", "known_error": "In our tests on 28 metals, its plasma frequencies missed the measured ones by 13% in the median and were mostly too high, most of all in the magnets Fe and FeSn, at 1.7 and 2.6 times the measured."}, "notes": ["BoltzTraP2 interpolated the bands from 642 irreducible k-points. The sums over the Fermi surface are at 300 K, without spin–orbit coupling. The plasma frequency is Drude's, unscreened. All electrons are taken to have one mean free path λ, which isn't calculated. Correlations that make electrons heavier are left out."], "values": {"plasma_frequency_eV": 6.43, "rms_fermi_velocity_1e5_m_per_s": 11.5, "resistivity_times_mean_free_path_1e-16_ohm_m2": 14.4, "lowest_plasma_frequency_eV": 5.98, "highest_plasma_frequency_eV": 7.22, "resistivity_times_mean_free_path_along_best_axis_1e-16_ohm_m2": 11.6, "resistivity_times_mean_free_path_along_worst_axis_1e-16_ohm_m2": 16.7}, "structure": {"cell": {"a": 9.358, "b": 3.968, "c": 6.705, "beta": 132.49}, "sites": [["Mg", "2a", 0, 0, 0], ["Au", "2a", 0.2268, 0, 0.8553], ["Au", "2a", 0.3805, 0, 0.6021], ["Au", "2a", 0.7751, 0, 0.2013], ["In", "2a", 0.5906, 0, 0.4366]], "relaxed_in": "r²SCAN", "starting_structure": "a calculated one from the Alexandria database"}, "ground_state": {"method": "r²SCAN", "program": "dft", "energy_above_hull_meV_per_atom": 54, "magnetic_order": "none"}, "notes_on_the_results": {"notes": ["The plasma frequency is 7.22 eV at 19° from the normal to the bc plane, 6.01 at 19° from c and 5.98 along b, with a root mean square of 6.43. On their own k-mesh, these sums have 0.22 states per eV and atom at the Fermi level.", "The resistivity times λ is 11.6 × 10⁻¹⁶ Ω m² at 13° from the normal to the bc plane, 16.1 along b and 16.7 at 13° from c, with a harmonic mean of 14.4."]}, "run_times": {"this_property": ["r²SCAN single point with band energies, 2 runs (5 atoms, 500 k-points): 53 s (bands at 320 k-points) and 56 s (bands at 238 k-points) on 4 vCPUs (Intel Xeon).", "r²SCAN single point with band energies (5 atoms, 500 k-points, bands at 642 k-points): 11 s on 16 vCPUs (AMD EPYC).", "BoltzTraP2, band interpolation and Boltzmann transport, 2 runs (5 atoms, 3 bands): 6 s (238 irreducible k-points) and 6 s (642 irreducible k-points) on 4 vCPUs (AMD EPYC).", "Together these used 11 vCPU-minutes."]}}